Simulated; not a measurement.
{"formula": "C5H6Cl2HgI2N2", "space_group": "P-1", "property": "spin–orbit splittings at the band edges", "method": {"name": "r²SCAN with spin–orbit coupling", "program": "dft", "known_error": "In our tests on 11 semiconductors with no atom heavier than tellurium, r²SCAN's split-off energies were typically 5% under the measured ones (in Carrier and Wei, arXiv:cond-mat/0403409), while its gaps are usually too narrow, and its spin splittings have had only one test against measurement (Sakano et al., arXiv:1205.3005)."}, "notes": ["The bands, and so the gap, were made self-consistent with spin–orbit coupling, with no atom moved.", "The crystal has an inversion, which with time reversal keeps every level twofold, so no band's spins are split.", "Coordinates of k are in the reciprocal axes of the conventional cell.", "The remaining notes are on the crystal's structure and ground state.", "In a crystal of molecules, the gap in r²SCAN+rVV10 was typically 35 to 45% narrower than by G₀W₀ in our tests.", "With spin–orbit coupling a gap in r²SCAN+rVV10 is usually too narrow, so it needn't be nearer the real one than the gap without."], "structure": {"cell": {"a": 6.959, "b": 8.599, "c": 11.004, "alpha": 66.56, "beta": 81.01, "gamma": 79.33}, "sites": [["Hg", "2i", 0.2407, 0.1464, 0.4935], ["C", "2i", 0.2105, 0.1233, 0.1808], ["C", "2i", 0.2536, 0.4325, 0.0694], ["C", "2i", 0.2608, 0.3168, 0.2896], ["C", "2i", 0.276, 0.558, 0.1099], ["C", "2i", 0.3091, 0.5739, 0.3278], ["N", "2i", 0.2447, 0.2848, 0.1814], ["N", "2i", 0.2806, 0.484, 0.2459], ["H", "2i", 0.0608, 0.134, 0.1575], ["H", "2i", 0.2011, 0.6881, 0.3084], ["H", "2i", 0.2317, 0.0246, 0.279], ["H", "2i", 0.2877, 0.4896, 0.4318], ["H", "2i", 0.3152, 0.091, 0.107], ["H", "2i", 0.4572, 0.6086, 0.3058], ["I", "2i", 0.2198, 0.1778, 0.7323], ["I", "2i", 0.2488, 0.7904, 0.5655], ["Cl", "2i", 0.2304, 0.4454, 0.9155], ["Cl", "2i", 0.2849, 0.7672, 0.0169]], "relaxed_in": "r²SCAN+rVV10", "starting_structure": "a measured one from the Crystallography Open Database"}, "values": {"r²SCAN_gap_without_the_coupling_eV": 3.39, "r²SCAN_gap_with_the_coupling_eV": 3.26, "valence_top_at": "zone-boundary point k = (0.5, 0, 0.5)", "conduction_bottom_at": "zone-boundary point k = (0, 0, 0.5)", "valence_spin_splitting_meV": 0, "valence_spin_splitting_coefficient_α_eV_Å": 0, "conduction_spin_splitting_meV": 0, "conduction_spin_splitting_coefficient_α_eV_Å": 0}, "ground_state": {"method": "r²SCAN+rVV10", "program": "dft", "energy_above_hull_meV_per_atom": 312, "magnetic_order": "none"}, "notes_on_the_results": {"notes": ["Without the coupling, neither edge is a threefold level that lies clear of the other bands, so no split-off energy is given."]}, "run_times": {"this_property": ["r²SCAN single point, 2 runs (36 atoms): 4 s (18 k-points) and 21 s (72 k-points) on 16 vCPUs.", "r²SCAN single point with band energies, 2 runs (36 atoms, 18 k-points): 15 s (bands at 30 k-points) and 46 s (bands at 95 k-points) on 16 vCPUs (Intel Xeon).", "r²SCAN+SOC single point with band energies (36 atoms, 18 k-points, with a search for the band edges over many further k-points): 22 s on 16 vCPUs (AMD EPYC).", "Together these used 29 vCPU-minutes."]}}